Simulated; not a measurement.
{"formula": "SrLaPd10", "space_group": "Pmmm", "property": "electric field gradients and quadrupole couplings", "method": {"name": "r²SCAN", "program": "our DFT code", "known_error": "In our tests on 74 crystals, 83 quadrupole couplings of various elements lay typically 10% from the measured ones, and within 25% four times in five, though small ones can be far off."}, "notes": ["The gradients are for atoms at rest. Vzz is the tensor's principal value of largest size. A coupling is the size of eQVzz/h, for the isotope's tabulated quadrupole moment Q (Stone, IAEA, INDC(NDS)-0833, 2021). A site's number counts its element's sites in the structure's order."], "caution": "Some of these results are doubtful; see the notes after them.", "structure": {"cell": {"a": 4.43, "b": 5.386, "c": 9.304}, "sites": [["Sr", "1a", 0, 0, 0], ["La", "1g", 0, 0.5, 0.5], ["Pd", "1d", 0.5, 0, 0.5], ["Pd", "1f", 0.5, 0.5, 0], ["Pd", "2q", 0, 0, 0.3374], ["Pd", "2r", 0, 0.5, 0.1721], ["Pd", "4v", 0.5, 0.251, 0.2522]], "relaxed_in": "r²SCAN", "starting_structure": "a calculated one from the Alexandria database"}, "values": {"sites": {"Sr": {"Vzz_1e21_V_per_m2": 5.19, "asymmetry": 0.07, "isotope": "87Sr", "quadrupole_coupling_size_MHz": 38.3, "highest_NQR_line_MHz": 6.37}, "La": {"Vzz_1e21_V_per_m2": 9.92, "asymmetry": 0.03, "Vzz_axis": "along a", "isotope": "139La", "quadrupole_coupling_size_MHz": 49.4, "highest_NQR_line_MHz": 10.6}, "Pd1": {"Vzz_1e21_V_per_m2": 3.88, "asymmetry": 0.59, "isotope": "105Pd", "quadrupole_coupling_size_MHz": 61.9, "highest_NQR_line_MHz": 17.5}, "Pd2": {"Vzz_1e21_V_per_m2": -3.31, "asymmetry": 0.79, "isotope": "105Pd", "quadrupole_coupling_size_MHz": 52.8, "highest_NQR_line_MHz": 14.5}, "Pd3": {"Vzz_1e21_V_per_m2": -3.61, "asymmetry": 0.6, "isotope": "105Pd", "quadrupole_coupling_size_MHz": 57.6, "highest_NQR_line_MHz": 16.3}, "Pd4": {"Vzz_1e21_V_per_m2": -4.22, "asymmetry": 0.64, "isotope": "105Pd", "quadrupole_coupling_size_MHz": 67.4, "highest_NQR_line_MHz": 18.9}, "Pd5": {"Vzz_1e21_V_per_m2": 3.5, "asymmetry": 0.87, "isotope": "105Pd", "quadrupole_coupling_size_MHz": 55.8, "highest_NQR_line_MHz": 15.1}}}, "ground_state": {"method": "r²SCAN", "program": "our DFT code", "energy_above_hull_meV_per_atom": 0, "magnetic_order": "none"}, "notes_on_the_results": {"notes": ["The gradient at Pd1, Pd2, Pd3, Pd4 and Pd5 is what is left of large parts that cancel. In our repeats of gradients over 0.3 × 10²¹ V/m² that passed our other checks, our DFT code's and VASP's sizes differed by over a quarter at 3 of 36 sites of Pd and 12 of 55 of Pt.", "At Sr, Pd1, Pd2, Pd3, Pd4 and Pd5, a coarser mesh of k-points may change the gradient by up to a quarter, or by 0.04 × 10²¹ V/m² where it is small.", "Where the asymmetry is near 1, Vzz's sign and axis say little."]}, "run_times": {"this_property": ["Our DFT code, r²SCAN single point with electric field gradients (12 atoms, 840 k-points): 21 s on 16 vCPUs (AMD EPYC).", "Our DFT code, r²SCAN single point with electric field gradients (12 atoms, 392 k-points): 48 s on 4 vCPUs (AMD EPYC).", "Together these used 8.8 vCPU-minutes."]}}